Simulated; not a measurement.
{"formula": "Ca2ScPd3", "space_group": "P4/mmm", "property": "relaxed structure and formation energy", "method": {"name": "r²SCAN", "program": "dft", "known_error": "On alloys and other crystals with few anions or none in our tests, it missed measured formation enthalpies by 0.05 eV per atom and volumes by 1.5% on average. Its competing phases and elements may have used one too. Put on one zero, their energies agreed within 0.13 meV per atom in nine of ten, but about one magnetic run in fifty ended in another state."}, "notes": ["A learned potential took the relaxation's first steps, and DFT finished it. No distortion of lower symmetry was looked for, except any that an order of spins or orbitals brings, so the crystal may be unstable against one.", "The hull is built from a list of measured and predicted phases of these elements, in the same method. Most of those were relaxed by a learned potential and then loosely by DFT, which in a few left the potential's cell as it was.", "In our tests the cohesive energies of 22 transition metals missed by 0.4 eV per atom on average, and a compound carries its elements' errors in proportion.", "The states at the Fermi level are averaged over about 0.1 eV.", "A label such as Pd1 counts that element's sites, in the structure's order.", "The formation energy is relative to fcc Ca, hcp Sc (ferromagnetic in r²SCAN, unlike the real metal; the moments lower that metal by about 40 meV per Sc atom) and fcc Pd (ferromagnetic in r²SCAN, unlike the real metal; the moments lower that metal by about 10 meV per Pd atom).", "Our list of phases has no other structure of this formula, so none was compared."], "values": {"formation_energy_eV_per_atom": -0.754, "energy_above_hull_meV_per_atom": 9, "cohesive_energy_eV_per_atom": 4.17, "band_gap_eV": 0.0, "states_at_fermi_level_per_eV_per_atom": 0.52, "unenhanced_sommerfeld_coefficient_mJ_per_K2_per_mol_of_atoms": 1.22, "density_g_per_cm3": 6.06, "volume_Å3_per_atom": 20.29, "magnetic_order": "none", "dimensions_of_bonding": 3, "is_polar": false, "nearest_neighbours_Å": {"Sc–Pd": 2.82, "Ca–Pd": 3.0}, "neighbours": {"Ca": "8 Pd (4 at 3.00 and 4 at 3.13 Å), 4 Ca at 3.39 Å and 1 Sc at 3.49 Å", "Sc": "8 Pd at 2.82 Å, 4 Sc at 3.39 Å and 2 Ca at 3.49 Å", "Pd1": "8 Ca at 3.00 Å and 4 Pd at 3.39 Å", "Pd2": "4 Sc at 2.82 Å, 5 Pd (1 at 2.96 and 4 at 3.39 Å) and 4 Ca at 3.13 Å"}, "lowest_mixture_of_other_formulas": [{"formula": "CaScPd2", "space_group": "P4/mmm", "share_of_atoms": 0.667, "formation_energy_eV_per_atom": -0.81, "structure_is_from": "Alexandria"}, {"formula": "CaPd", "space_group": "Cmcm", "share_of_atoms": 0.333, "formation_energy_eV_per_atom": -0.67, "structure_is_by_analogy": true}], "energy_above_that_mixture_meV_per_atom": 9}, "structure": {"cell": {"a": 3.39, "c": 10.596}, "sites": [["Ca", "2g", 0, 0, 0.3291], ["Sc", "1a", 0, 0, 0], ["Pd", "1d", 0.5, 0.5, 0.5], ["Pd", "2h", 0.5, 0.5, 0.1396]], "relaxed_in": "r²SCAN", "before_relaxation": {"source": "a calculated one from the Alexandria database", "space_group": "P4/mmm", "cell": {"a": 3.411, "c": 10.674}, "sites": [["Ca", "2g", 0, 0, 0.3291], ["Sc", "1a", 0, 0, 0], ["Pd", "1d", 0.5, 0.5, 0.5], ["Pd", "2h", 0.5, 0.5, 0.1406]]}}, "notes_on_the_results": {"notes": ["The relaxed crystal is itself among the listed phases, one from Alexandria.", "No lower state came from starting with parallel or opposed spins."]}, "run_times": {"relaxation_and_ground_state": ["The learned potential PET-MAD, first guess at the structure, which DFT may not use (6 atoms): 11 s on 4 vCPUs (AMD EPYC).", "r²SCAN single point, 10 runs: from 8 s (6 atoms, 256 k-points, light settings) to 22 s (12 atoms, 128 k-points, spin-polarised, light settings) on 4 vCPUs (AMD EPYC), summing to 2.4 min.", "r²SCAN relaxation (6 atoms, 324 k-points, 4 steps): 17 s on 4 vCPUs (AMD EPYC).", "r²SCAN single point with band energies (6 atoms, 384 k-points, bands at 196 k-points): 22 s on 4 vCPUs (AMD EPYC).", "Together these used 13 vCPU-minutes."]}}